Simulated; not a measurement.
{"formula": "CsDy2Cu3S5", "space_group": "Cmcm", "property": "electric field gradients and quadrupole couplings", "method": {"name": "r²SCAN", "program": "our DFT code", "known_error": "In our tests on 74 crystals, 83 quadrupole couplings of various elements lay typically 10% from the measured ones, and within 25% four times in five, though small ones can be far off."}, "notes": ["The gradients are for atoms at rest. Vzz is the tensor's principal value of largest size. A coupling is the size of eQVzz/h, for the isotope's tabulated quadrupole moment Q (Stone, IAEA, INDC(NDS)-0833, 2021). A site's number counts its element's sites in the structure's order.", "Any hyperfine field from the 4f moments of Dy is left out.", "The remaining notes are on the crystal's structure and ground state.", "Dy is calculated as trivalent, with its 4f electrons held in the core, so their moment and levels are left out. Its PAW file is pslibrary's, regenerated with an added f projector that was set by agreement with VASP.", "r²SCAN puts Cu's and Ag's filled d levels too high, so such a compound's gap is typically 0.6 to 1.1 eV too narrow, and can close."], "caution": "Some of these results are doubtful; see the notes after them.", "values": {"sites": {"Cs": {"Vzz_1e21_V_per_m2": 10.0, "asymmetry": 0.62, "isotope": "133Cs", "quadrupole_coupling_size_MHz": 0.833, "highest_NQR_line_MHz": 0.171}, "Dy": {"Vzz_1e21_V_per_m2": null}, "Cu1": {"Vzz_1e21_V_per_m2": -8.38, "asymmetry": 0.24, "Vzz_axis": "along a", "isotope": "63Cu", "quadrupole_coupling_size_MHz": 44.6, "highest_NQR_line_MHz": 22.5}, "Cu2": {"Vzz_1e21_V_per_m2": 0.89, "asymmetry": 0.56, "Vzz_axis": "at 60° to its shortest bond (to S)", "isotope": "63Cu", "quadrupole_coupling_size_MHz": 4.74, "highest_NQR_line_MHz": 2.49}, "S1": {"Vzz_1e21_V_per_m2": 4.89, "asymmetry": 0.6, "isotope": "33S", "quadrupole_coupling_size_MHz": 8.2, "highest_NQR_line_MHz": 4.34}, "S2": {"Vzz_1e21_V_per_m2": -5.33, "asymmetry": 0.98, "isotope": "33S", "quadrupole_coupling_size_MHz": 8.95, "highest_NQR_line_MHz": 5.14}, "S3": {"Vzz_1e21_V_per_m2": 8.03, "asymmetry": 0.56, "isotope": "33S", "quadrupole_coupling_size_MHz": 13.5, "highest_NQR_line_MHz": 7.07}}}, "structure": {"cell": {"a": 3.949, "b": 14.008, "c": 16.821}, "sites": [["Cs", "4c", 0, 0.0629, 0.25], ["Dy", "8f", 0, 0.1926, 0.5917], ["Cu", "4c", 0, 0.3421, 0.25], ["Cu", "8f", 0, 0.4168, 0.5356], ["S", "4c", 0, 0.7698, 0.25], ["S", "8f", 0, 0.1683, 0.0679], ["S", "8f", 0, 0.4379, 0.1076]], "relaxed_in": "r²SCAN", "starting_structure": "a measured one from the Crystallography Open Database"}, "ground_state": {"method": "r²SCAN", "program": "our DFT code", "energy_above_hull_meV_per_atom": 0, "magnetic_order_without_4f_moments": "none"}, "notes_on_the_results": {"notes": ["In 10²¹ V/m², Vzz comes out as −4.04 (asymmetry 0.75) at Dy. That isn't given as a value, since the 4f electrons are frozen as a round shell, which leaves out their own gradient.", "By Löwdin's projections, Cu1's d orbitals hold 9.79 electrons, and dxy + dx²−y² − (dxz + dyz)/2 − dz² is +0.05, with z along the axis of Vzz; Cu2's d orbitals hold 9.79 electrons, and dxy + dx²−y² − (dxz + dyz)/2 − dz² is 0.00, with z along the axis of Vzz. These counts move charge from anions to cations, so they compare only between sites with like neighbours, and to about 0.03 electron. A positive imbalance makes Vzz more positive, but uneven p orbitals, which aren't counted, often outweigh it.", "Where the asymmetry is near 1, Vzz's sign and axis say little."]}, "run_times": {"this_property": ["Our DFT code, r²SCAN single point with electric field gradients (22 atoms, 96 k-points): 15 s on 16 vCPUs (AMD EPYC).", "Our DFT code, r²SCAN single point (22 atoms, 96 k-points): 24 s on 16 vCPUs (AMD EPYC).", "Together these used 10 vCPU-minutes."]}}